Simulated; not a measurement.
{"molecule": "Ru(vtms)(CO)3", "what": "The cross section and rate for the ionisation of tricarbonyl(vinyltrimethylsilane)ruthenium by electrons, with its polarisability, in the gas", "formula": "C8H12O3RuSi", "ligands": {"vtms": "vinyltrimethylsilane", "CO": "carbonyl"}, "about": "Each species is calculated as one molecule in vacuum, in its lowest form found. Molecules are chosen to fill series, and some have never been made.", "note": "Ru(vtms)(CO)3 has 1 further Ru–H contact at a bonding distance (2.00 Å).", "series": ["The ions of Ru(CO)3L (L neutral), in the gas"], "method": {"structure": "The lowest form found of the neutral, a singlet, from starts that the learned potential OrbMol-v2 proposed. It was relaxed in ωB97X-D3(BJ), in PySCF.", "cross_section": "The binary-encounter-Bethe (BEB) model of Kim and Rudd (Phys. Rev. A 50, 3954), a formula with no fitted constant, on the binding and kinetic energies of Hartree–Fock orbitals from PySCF 2.15.1. Those are in def2-TZVP. The level with the largest share (97%) of the orbital that ωB97X-D3(BJ)'s ion lacks is moved to ωB97M-V's vertical ionisation energy, as is any that lies above that, and the others keep Hartree–Fock's energies, which are often too deep. The rates depend strongly on those levels, so they're rougher than the peak. It's the total over all the ions that a collision gives, but leaves out excitation followed by autoionisation. Orbitals of like energies are listed together. Atoms beyond Ne have that basis uncontracted, and SBKJC core potentials, after Huo and Kim (Chem. Phys. Lett. 319, 576). Ionisation from those cores is left out.", "on_G₀W₀'s_levels": "The same sum, on ωB97X-D3(BJ)'s orbitals in that basis, with their binding energies from PySCF's G₀W₀ (density-fitted, by analytic continuation), and with no level moved. Each estimates a band of the photoelectron spectrum, without spin–orbit coupling, though beyond about 20 eV a real band often breaks up into satellites. Levels that DFT puts deeper than 40 eV only keep DFT's energies, and are marked so. A level's make-up is Löwdin's, in the free atoms' orbitals.", "dipole_and_polarisability": "ωB97M-V without its VV10 term, in PySCF, with all electrons in x2c-TZVPPall and diffuse functions. The polarisability is the electronic part alone, from the dipole in small static fields."}, "checks_against_measurements": ["On 1 measured peak cross section of a transition metal's compound, BEB on Hartree–Fock's levels is off by 0.30 Å² (2.0%), but that is too few to judge. BEB on G₀W₀'s levels is off by 9.7%.", "The rates, and the cross sections away from the peak, aren't checked.", "On 23 measured first photoelectron bands of transition metals' compounds (mostly closed shells), G₀W₀ is off by a mean of 0.25 eV (2.6%) and at most 0.7 eV, which passes the limit of 5% that was set beforehand. Their deeper levels aren't checked.", "On 16 measured polarisabilities (of hydrides, halides, three metallocenes and OsO4), ωB97M-V is off by a mean of 0.31 Å³ (3.6%), which passes the limit of 6% that was set beforehand, as do its trends. It had no case like this one, so this counts as unchecked."], "vertical_ionisation_energy_eV": {"ωB97M-V": 7.67, "PBE0-D3(BJ)": 7.69, "r²SCAN-D4": 7.69, "B2GP-PLYP-D3(BJ)": 7.98}, "Hartree–Fock_orbitals_[binding_eV,kinetic_eV,electrons]": [[8.2, 44.3, 2, "moved to the ionisation energy"], [9.5, 46.2, 2], [10.9, 53.0, 2], [11.3, 44.0, 2], [11.5, 61.7, 2], [12.0, 33.3, 2], [12.1, 29.9, 2], [12.9, 34.5, 2], [14.7, 27.4, 6], [15.0, 27.4, 2], [15.3, 25.8, 2], [15.9, 28.0, 4], [16.5, 27.9, 2], [17.2, 53.2, 6], [17.4, 42.6, 2], [17.7, 50.0, 8], [18.4, 39.9, 4], [21.5, 33.9, 2], [22.0, 67.7, 6], [25.1, 33.0, 2], [25.6, 32.0, 2], [26.5, 32.1, 2], [27.8, 34.1, 2], [41.0, 77.4, 6], [60.6, 59.6, 6], [88.0, 37.2, 2], [306.9, 436.0, 16], [562.0, 794.4, 6]], "BEB_cross_section_Å²": {"8 eV": 0.0631, "10 eV": 0.529, "12 eV": 1.32, "15 eV": 3.48, "20 eV": 8.87, "30 eV": 18.1, "50 eV": 26.2, "70 eV": 28.4, "100 eV": 28.2, "200 eV": 23.0, "500 eV": 13.8, "1000 eV": 8.46}, "its_peak": {"eV": 80, "Å²": 28.6}, "BEB_rate_coefficient_for_Maxwellian_electrons_m³_per_s": {"kT = 2 eV": {"value": 8.2e-16, "with_the_methods'_highest_and_lowest_ionisation_energies": [7.3e-16, 8.2e-16]}, "kT = 3 eV": {"value": 5.6e-15, "with_the_methods'_highest_and_lowest_ionisation_energies": [5.2e-15, 5.6e-15]}, "kT = 5 eV": {"value": 3.4e-14, "with_the_methods'_highest_and_lowest_ionisation_energies": [3.3e-14, 3.4e-14]}, "kT = 10 eV": {"value": 1.8e-13, "with_the_methods'_highest_and_lowest_ionisation_energies": [1.8e-13, 1.8e-13]}}, "on_G₀W₀'s_levels": {"G₀W₀_levels_[binding_eV,kinetic_eV,electrons,make-up]": [[7.7, 47.0, 2, "44% C 2p, 34% Ru 4d"], [8.5, 50.9, 2, "45% Ru 4d, 34% C 2p"], [9.3, 57.0, 2, "59% Ru 4d, 20% C 2p"], [9.6, 61.6, 2, "73% Ru 4d"], [10.3, 38.5, 2, "66% C 2p"], [10.9, 33.6, 2, "59% C 2p"], [11.1, 32.9, 2, "66% C 2p"], [11.7, 32.7, 2, "57% C 2p"], [13.7, 28.3, 6, "57% C 2p, 36% H 1s"], [13.9, 29.1, 2, "56% C 2p, 35% H 1s"], [14.4, 26.9, 2, "58% C 2p, 31% H 1s"], [14.6, 30.0, 4, "57% C 2p, 26% H 1s"], [15.1, 32.7, 2, "53% C 2p"], [15.4, 53.1, 8, "53% O 2p, 28% C 2p"], [15.7, 47.9, 6, "43% O 2p, 34% C 2p"], [16.0, 50.0, 4, "46% O 2p, 32% C 2p"], [16.5, 29.7, 2, "53% C 2p"], [18.8, 65.9, 6, "44% O 2p, 24% C 2s"], [18.9, 35.9, 2, "35% C 2s, 24% H 1s"], [22.3, 33.2, 4, "50% C 2s, 36% H 1s"], [23.0, 33.6, 2, "52% C 2s, 31% H 1s"], [23.7, 33.8, 2, "56% C 2s"], [34.5, 78.6, 6, "57% O 2s"], [53.7, 60.0, 6, "97% Ru 4p", "DFT's"], [77.2, 37.4, 2, "93% Ru 4s", "DFT's"], [280.8, 435.5, 16, "99% C 1s", "DFT's"], [525.2, 793.7, 6, "100% O 1s", "DFT's"]], "BEB_cross_section_Å²": {"8 eV": 0.0508, "10 eV": 0.76, "12 eV": 2.23, "15 eV": 5.2, "20 eV": 12.4, "30 eV": 23.0, "50 eV": 31.6, "70 eV": 33.6, "100 eV": 33.0, "200 eV": 26.5, "500 eV": 15.8, "1000 eV": 9.61}, "its_peak": {"eV": 76, "Å²": 33.7}, "BEB_rate_coefficient_for_Maxwellian_electrons_m³_per_s": {"kT = 2 eV": 1.2e-15, "kT = 3 eV": 8.1e-15, "kT = 5 eV": 4.7e-14, "kT = 10 eV": 2.4e-13}, "agreement": "Its first level, at 7.72 eV, is 1% above ωB97M-V's vertical ionisation energy. Its peak is 18% above that on Hartree–Fock's levels, and its rate at kT = 3 eV is 45% above theirs."}, "in_ωB97M-V": {"dipole_moment_D": 2.25, "mean_polarisability_Å³": 24.7}, "atoms_in_ωB97X-D3(BJ)_Å": "Ru 0.000 0.000 0.000; C 1.222 -0.354 1.742; C 0.844 1.034 1.699; Si -0.806 1.441 2.390; C -1.472 3.091 1.818; C -0.922 1.385 4.260; C -1.888 -0.004 1.768; H 0.715 -1.035 2.437; H 2.267 -0.634 1.569; H 1.602 1.795 1.487; H -1.495 3.192 0.725; H -2.493 3.250 2.202; H -0.842 3.902 2.219; H -0.358 2.218 4.710; H -1.968 1.464 4.600; H -0.504 0.445 4.654; H -1.860 -0.828 2.495; H -2.924 0.359 1.687; H -1.762 -0.525 0.776; C -1.054 1.173 -1.137; O -1.653 1.864 -1.825; C 1.524 0.345 -0.976; O 2.490 0.568 -1.549; C -0.172 -1.813 -0.710; O -0.192 -2.871 -1.140", "run_times": ["ωB97X-D3(BJ) relaxations of a neutral species, with its vibrations, and its single points in four functionals and with spin–orbit coupling, and its ions at that structure, its Hartree–Fock orbitals and its dipole in small fields, in PySCF (25 atoms): 2,064 s on 16 vCPUs (AMD EPYC).", "ωB97X-D3(BJ) single points of a neutral and its cation, with the neutral's Hartree–Fock orbitals and G0W0 levels, in PySCF (25 atoms): 667 s on 16 vCPUs (AMD EPYC)."]}